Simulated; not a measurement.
{"formula": "AlP", "space_group": "P6_3/mmc", "property": "phonon spectrum", "method": {"name": "harmonic phonons by finite displacements in r²SCAN", "program": "The DFT code for the forces and phonopy 4.13 for the interpolation, with our own scripts for the force constants and sums", "known_error": "In our tests on crystals that r²SCAN makes metals without moments, the entropy at 298 K was typically 2% from the measured one and at worst 13% too low (13 crystals), the highest optical frequency at Γ, without any longitudinal shift, typically 4% and at worst 14% (14), and the zone's boundary wasn't tested."}, "notes": ["The force constants are from frozen waves at 8 distinct wavevectors, on a superlattice that is at least 11 Å across.", "The electrons are smeared by 0.15 eV, which weakens any anomaly that comes from the Fermi surface.", "The sums over the modes are given whether or not the crystal survives to each temperature, and leave out anharmonicity, thermal expansion and the electrons' part.", "The k-points can move a metal's low modes far: in our tests a denser mesh raised one by half in one metal, and made a large imaginary one real in another.", "An instability that the Fermi surface causes between the calculated wavevectors could be missed, as could a weak one to a uniform strain.", "The Debye temperature is that of a Debye spectrum with the same mean frequency, and can lie far from the usual one, which rests on the sound waves.", "The dispersion's lines are in the reciprocal axes of the conventional cell, and run from Γ up to the wave that doubles the primitive cell. A point with * is interpolated, which is least sure for the lowest branches, and can make a real mode imaginary."], "values": {"has_imaginary_modes": false, "highest_frequency_cm-1": 458, "optical_frequencies_at_gamma_cm-1": [182, 182, 225, 285, 285, 327, 328, 328, 458], "frequencies_at_zone_boundary_cm-1": {"A": [107, 107, 107, 107, 233, 233, 329, 329, 329, 329, 403, 403], "M": [120, 129, 191, 218, 218, 225, 232, 311, 314, 348, 357, 429], "L": [168, 168, 192, 192, 230, 230, 309, 309, 310, 310, 369, 369]}, "dispersion_cm-1": {"(ζ, 0, 0)": {"ζ = 0": [0, 0, 0, 182, 182, 225, 285, 285, 327, 328, 328, 458], "ζ = 1/8*": [47, 49, 106, 180, 186, 220, 279, 293, 328, 331, 356, 434], "ζ = 1/4": [90, 94, 179, 196, 200, 212, 257, 288, 327, 340, 385, 409], "ζ = 3/8*": [118, 120, 186, 213, 217, 229, 251, 267, 320, 351, 375, 422], "ζ = 1/2": [120, 129, 191, 218, 218, 225, 232, 311, 314, 348, 357, 429]}, "(ζ, ζ, 0)": {"ζ = 0": [0, 0, 0, 182, 182, 225, 285, 285, 327, 328, 328, 458], "ζ = 1/6*": [105, 128, 176, 200, 210, 217, 243, 297, 324, 347, 387, 393], "ζ = 1/4": [146, 180, 184, 195, 198, 243, 260, 305, 318, 339, 356, 384], "ζ = 1/3*": [164, 179, 188, 188, 239, 239, 274, 274, 333, 343, 343, 357], "ζ = 1/2": [120, 129, 191, 218, 218, 225, 232, 311, 314, 348, 357, 429]}, "(0, 0, ζ)": {"ζ = 0": [0, 0, 0, 182, 182, 225, 285, 285, 327, 328, 328, 458], "ζ = 1/8*": [30, 30, 70, 173, 173, 247, 292, 292, 319, 329, 329, 458], "ζ = 1/4*": [58, 58, 133, 153, 153, 298, 299, 307, 307, 331, 331, 453], "ζ = 3/8*": [84, 84, 130, 130, 188, 270, 320, 320, 332, 332, 355, 436], "ζ = 1/2": [107, 107, 107, 107, 233, 233, 329, 329, 329, 329, 403, 403]}}, "density_of_states": {"bin_width_cm-1": 25, "percent_of_modes": [0, 0, 1, 1, 3, 8, 7, 11, 9, 8, 6, 10, 8, 11, 10, 4, 2, 0, 0]}, "mean_frequency_cm-1": 257, "mean_frequency_by_element_cm-1": {"Al": 243, "P": 270}, "debye_temperature_of_the_mean_frequency_K": 492, "widest_gap_cm-1": 0, "zero_point_energy_meV_per_atom": 47.7, "vibrational_free_energy_meV_per_atom": {"50 K": 48, "100 K": 46, "200 K": 36, "298 K": 17, "600 K": -83, "1000 K": -273}, "vibrational_entropy_J_per_K_mol_atoms": {"50 K": 0.8, "100 K": 4.7, "200 K": 14.8, "298 K": 22.9, "600 K": 39.1, "1000 K": 51.6}, "isochoric_heat_capacity_J_per_K_mol_atoms": {"50 K": 2.4, "100 K": 9.8, "200 K": 18.7, "298 K": 21.8, "600 K": 24.1, "1000 K": 24.6}, "isochoric_specific_heat_at_298_K_J_per_g_K": 0.751, "mean_on_site_force_constant_N_per_m": {"Al": 106, "P": 146}, "rms_displacement_along_one_axis_at_298_K_Å": {"Al": 0.089, "P": 0.077}, "rms_displacement_along_one_axis_at_0_K_Å": {"Al": 0.055, "P": 0.048}, "rms_displacement_by_axis_at_298_K_Å": {"Al": {"c": 0.082, "perpendicular to c": 0.092}, "P": {"c": 0.083, "perpendicular to c": 0.073}}}, "measured": ["Measured on AlP (F-43m): Debye temperature 687 K (300 K).", "Measured on AlP (zincblende, F-43m): heat capacity 42 J/(mol K) (298.15 K).", "Measured on AlP (F-43m): heat capacity 42 J/(mol K) (298 K).", "Measured on AlP (zincblende, F-43m): standard entropy 47.3 J/(mol K), or 23.6 J/(K·mol of atoms) (298.15 K).", "Measured on AlP (zinc blende, F-43m): standard entropy 47 J/(mol K) (298 K).", "Measured on AlP (F-43m): standard entropy 11.3 cal/(mol K) (298 K)."], "structure": {"cell": {"a": 3.598, "c": 5.705}, "sites": [["Al", "2a", 0, 0, 0], ["P", "2c", "1/3", "2/3", 0.25]], "relaxed_in": "r²SCAN", "starting_structure": "a calculated one from the Materials Cloud three-dimensional crystals database, as copied in the data set Massive Atomic Diversity"}, "ground_state": {"method": "r²SCAN", "program": "dft", "energy_above_hull_meV_per_atom": 309, "magnetic_order": "none"}, "notes_on_the_results": {"notes": ["The zone's boundary is listed only where a wave doubles the cell. The softest mode there has 62% of its kinetic energy on Al and 38% on P, and moves the atoms mostly perpendicular to c. Al moves furthest.", "The spectrum has no gap wider than 6 cm⁻¹.", "The remaining notes are on the crystal's structure and ground state.", "The crystal lies 309 meV per atom above another structure of this formula, a measured one (COD 9008831) in space group F-43m."]}, "run_times": {"this_property": ["r²SCAN single point (4 atoms, 2,560 k-points): 8 s on 4 vCPUs (AMD EPYC).", "r²SCAN single point, 18 runs: from 10 s (4 atoms, 2,560 k-points) to 2.4 min (16 atoms, 640 k-points) on 16 vCPUs, summing to 10 min.", "phonopy, phonon spectrum and thermal properties from given force constants (4 atoms): 1 s on 4 vCPUs (AMD EPYC).", "phonopy, phonon density of states from given force constants (4 atoms): 1 s on 4 vCPUs (AMD EPYC).", "phonopy, phonon dispersion from given force constants (4 atoms): 1 s on 4 vCPUs (AMD EPYC).", "Together these used 2.8 vCPU-hours."]}}